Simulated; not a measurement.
{"material": "amorphous Si₀.₇Hf₀.₃O₂ on GaN", "family": "amorphous insulators on GaN and silicon carbide", "design": {"channel": "GaN", "host": "Si", "guest": "Hf", "share": 0.3, "nitrogen": 0}, "what": "one periodic stack of amorphous Si₀.₇Hf₀.₃O₂ and GaN(0001), with two interfaces", "formula": "Ga120Hf12H18N120O89Si28", "method": "Quenched from the melt with the learned potential PET-MAD, and partly relaxed in r²SCAN with the channel's inner planes held. The barriers use this stack's line-up, HSE06 edges for the channel, and dielectric-dependent PBE0 edges for the vibrating glass. The channel is two mirrored halves, whose backs are capped with hydrogen and face each other across a gap.", "check_against_measurements": {"summary": "Barriers for holes were compared with 18 photoemission values from three groups, mostly of simple oxides on GaN. A change of insulator within one group's values was 0.63 eV off, against 1.03 eV for predicting no change, but among the metal oxides alone it was hardly better than predicting no change. Barriers for electrons failed the same check (1.6 eV off, no better than no change), and oxynitrides, the interface's own dipole and the other properties are unchecked.", "properties": {"barrier for holes": {"bar": "missed, with an error in a change of 0.63 eV, where 0.5 was allowed and predicting no change gives 1.03", "least_change_taken_as_resolved": "0.65 eV"}}, "failed": {"barrier for electrons": "an error in a change of 1.63 eV, against a bar of 0.50 and 1.60 for predicting no change"}}, "caveats": ["The hybrid's gaps of these glasses can miss those of real films by about 2 eV either way. Silica's is 9.9 eV against a measured 8.9 (Afanas'ev and Stesmans, 2000), and MgO's barriers on GaN are 2.3 eV for holes and 0.1 for electrons, against a measured 1.2 and 2.8 (Supardan and colleagues, 2019)."], "caution": "Some of these results are doubtful; see the notes after them.", "against_photoemission": "This very pair wasn't compared. In the check's SiO₂ on GaN, the barrier for holes is within 0.1 eV of the median of 2 series of measurements (whose values span 1.2 eV). This design may miss by another amount.", "quench_ps": 13.8, "barriers_ev": {"electrons": 3.274, "holes": 2.018}, "r2scan_gap_at_one_k_point_ev": 2.365, "largest_force_left_ev_angstrom": 0.046, "structure_from_learned_potential": {"lattice_angstrom": [[9.567, 5.524, 0.0], [-9.567, 5.524, 0.0], [0.0, 0.0, 47.338]], "sites_fractional": [["Ga", 0.9971, 0.4964, 0.5897], ["Ga", 0.1662, 0.8384, 0.5926], ["Ga", 0.9918, 0.9944, 0.5898], ["Ga", 0.1594, 0.3323, 0.5924], ["Ga", 0.329, 0.6694, 0.5952], ["Ga", 0.3361, 0.1818, 0.5922], ["Ga", 0.4864, 0.4851, 0.5929], ["Ga", 0.6609, 0.8287, 0.5975], ["Ga", 0.4965, 0.0064, 0.5966], ["Ga", 0.6677, 0.3383, 0.5917], ["Ga", 0.8325, 0.6672, 0.5894], ["Ga", 0.8233, 0.1557, 0.5911], ["N", 0.1634, 0.668, 0.5796], ["N", 0.3318, 0.008, 0.5803], ["N", 0.1621, 0.1663, 0.5798], ["N", 0.328, 0.5018, 0.5802], ["N", 0.4972, 0.8373, 0.5822], ["N", 0.5036, 0.3337, 0.5768], ["N", 0.6581, 0.6589, 0.5811], ["N", 0.8229, 0.9896, 0.578], ["N", 0.6614, 0.1685, 0.5797], ["N", 0.8343, 0.5013, 0.5776], ["N", 0.9986, 0.8309, 0.5768], ["N", 0.9903, 0.3268, 0.5779], ["Ga", 0.1671, 0.6675, 0.538], ["Ga", 0.3341, 0.0015, 0.5387], ["Ga", 0.1665, 0.1666, 0.5379], ["Ga", 0.3328, 0.5011, 0.5384], ["Ga", 0.5004, 0.8347, 0.5398], ["Ga", 0.5007, 0.3333, 0.5367], ["Ga", 0.6649, 0.6663, 0.5387], ["Ga", 0.831, 0.9977, 0.5375], ["Ga", 0.665, 0.1664, 0.5383], ["Ga", 0.8333, 0.4999, 0.5368], ["Ga", 0.0006, 0.8329, 0.5367], ["Ga", 0.9985, 0.332, 0.5372], ["N", 0.0, 0.5, 0.5243], ["N", 0.1667, 0.8333, 0.5243], ["N", 0.0, 0.0, 0.5243], ["N", 0.1667, 0.3333, 0.5243], ["N", 0.3333, 0.6667, 0.5243], ["N", 0.3333, 0.1667, 0.5243], ["N", 0.5, 0.5, 0.5243], ["N", 0.6667, 0.8333, 0.5243], ["N", 0.5, 0.0, 0.5243], ["N", 0.6667, 0.3333, 0.5243], ["N", 0.8333, 0.6667, 0.5243], ["N", 0.8333, 0.1667, 0.5243], ["Ga", 0.0, 0.5, 0.483], ["Ga", 0.1667, 0.8333, 0.483], ["Ga", 0.0, 0.0, 0.483], ["Ga", 0.1667, 0.3333, 0.483], ["Ga", 0.3333, 0.6667, 0.483], ["Ga", 0.3333, 0.1667, 0.483], ["Ga", 0.5, 0.5, 0.483], ["Ga", 0.6667, 0.8333, 0.483], ["Ga", 0.5, 0.0, 0.483], ["Ga", 0.6667, 0.3333, 0.483], ["Ga", 0.8333, 0.6667, 0.483], ["Ga", 0.8333, 0.1667, 0.483], ["N", 0.1667, 0.6667, 0.4695], ["N", 0.3333, 1.0, 0.4695], ["N", 0.1667, 0.1667, 0.4695], ["N", 0.3333, 0.5, 0.4695], ["N", 0.5, 0.8333, 0.4695], ["N", 0.5, 0.3333, 0.4695], ["N", 0.6667, 0.6667, 0.4695], ["N", 0.8333, 1.0, 0.4695], ["N", 0.6667, 0.1667, 0.4695], ["N", 0.8333, 0.5, 0.4695], ["N", 0.0, 0.8333, 0.4695], ["N", 1.0, 0.3333, 0.4695], ["Ga", 0.1667, 0.6667, 0.4281], ["Ga", 0.3333, 1.0, 0.4281], ["Ga", 0.1667, 0.1667, 0.4281], ["Ga", 0.3333, 0.5, 0.4281], ["Ga", 0.5, 0.8333, 0.4281], ["Ga", 0.5, 0.3333, 0.4281], ["Ga", 0.6667, 0.6667, 0.4281], ["Ga", 0.8333, 1.0, 0.4281], ["Ga", 0.6667, 0.1667, 0.4281], ["Ga", 0.8333, 0.5, 0.4281], ["Ga", 0.0, 0.8333, 0.4281], ["Ga", 1.0, 0.3333, 0.4281], ["N", 0.0, 0.5, 0.4146], ["N", 0.1667, 0.8333, 0.4146], ["N", 0.0, 0.0, 0.4146], ["N", 0.1667, 0.3333, 0.4146], ["N", 0.3333, 0.6667, 0.4146], ["N", 0.3333, 0.1667, 0.4146], ["N", 0.5, 0.5, 0.4146], ["N", 0.6667, 0.8333, 0.4146], ["N", 0.5, 0.0, 0.4146], ["N", 0.6667, 0.3333, 0.4146], ["N", 0.8333, 0.6667, 0.4146], ["N", 0.8333, 0.1667, 0.4146], ["Ga", 0.0, 0.5, 0.3733], ["Ga", 0.1667, 0.8333, 0.3733], ["Ga", 0.0, 0.0, 0.3733], ["Ga", 0.1667, 0.3333, 0.3733], ["Ga", 0.3333, 0.6667, 0.3733], ["Ga", 0.3333, 0.1667, 0.3733], ["Ga", 0.5, 0.5, 0.3733], ["Ga", 0.6667, 0.8333, 0.3733], ["Ga", 0.5, 0.0, 0.3733], ["Ga", 0.6667, 0.3333, 0.3733], ["Ga", 0.8333, 0.6667, 0.3733], ["Ga", 0.8333, 0.1667, 0.3733], ["N", 0.1667, 0.6667, 0.3597], ["N", 0.3333, 1.0, 0.3597], ["N", 0.1667, 0.1667, 0.3597], ["N", 0.3333, 0.5, 0.3597], ["N", 0.5, 0.8333, 0.3597], ["N", 0.5, 0.3333, 0.3597], ["N", 0.6667, 0.6667, 0.3597], ["N", 0.8333, 1.0, 0.3597], ["N", 0.6667, 0.1667, 0.3597], ["N", 0.8333, 0.5, 0.3597], ["N", 0.0, 0.8333, 0.3597], ["N", 1.0, 0.3333, 0.3597], ["H", 0.3333, 1.0, 0.3382], ["H", 0.1667, 0.1667, 0.3382], ["H", 0.3333, 0.5, 0.3382], ["H", 0.5, 0.8333, 0.3382], ["H", 0.6667, 0.6667, 0.3382], ["H", 0.6667, 0.1667, 0.3382], ["H", 0.8333, 0.5, 0.3382], ["H", 0.0, 0.8333, 0.3382], ["H", 1.0, 0.3333, 0.3382], ["Ga", 0.9999, 0.4926, 0.0006], ["Ga", 0.1684, 0.8306, 0.0022], ["Ga", 0.0023, 0.9905, 0.9962], ["Ga", 0.1659, 0.3202, 0.9985], ["Ga", 0.3268, 0.6555, 0.9997], ["Ga", 0.3326, 0.1788, 0.0003], ["Ga", 0.4886, 0.4831, 0.9994], ["Ga", 0.6654, 0.8283, 0.9983], ["Ga", 0.4993, 0.9936, 0.0007], ["Ga", 0.6589, 0.3212, 0.001], ["Ga", 0.8274, 0.6581, 0.0075], ["Ga", 0.8315, 0.1648, 0.9996], ["N", 0.1644, 0.6631, 0.0144], ["N", 0.3337, 0.0043, 0.0121], ["N", 0.1552, 0.152, 0.0142], ["N", 0.328, 0.4927, 0.0139], ["N", 0.4961, 0.8233, 0.0128], ["N", 0.5039, 0.3315, 0.0158], ["N", 0.6614, 0.66, 0.0139], ["N", 0.8355, 0.9961, 0.0105], ["N", 0.6662, 0.1597, 0.0151], ["N", 0.8295, 0.4909, 0.0131], ["N", 0.9968, 0.8256, 0.0135], ["N", 0.9989, 0.3268, 0.0137], ["Ga", 0.1669, 0.6657, 0.0552], ["Ga", 0.3347, 0.0024, 0.0544], ["Ga", 0.1649, 0.1652, 0.0547], ["Ga", 0.3323, 0.4987, 0.0545], ["Ga", 0.4995, 0.8315, 0.0543], ["Ga", 0.5006, 0.3336, 0.0557], ["Ga", 0.6637, 0.6659, 0.0552], ["Ga", 0.8345, 0.9999, 0.0533], ["Ga", 0.6672, 0.1658, 0.0554], ["Ga", 0.8329, 0.4968, 0.0555], ["Ga", 0.001, 0.835, 0.0554], ["Ga", 0.0003, 0.3318, 0.0545], ["N", 0.0, 0.5, 0.0684], ["N", 0.1667, 0.8333, 0.0684], ["N", 0.0, 0.0, 0.0684], ["N", 0.1667, 0.3333, 0.0684], ["N", 0.3333, 0.6667, 0.0684], ["N", 0.3333, 0.1667, 0.0684], ["N", 0.5, 0.5, 0.0684], ["N", 0.6667, 0.8333, 0.0684], ["N", 0.5, 0.0, 0.0684], ["N", 0.6667, 0.3333, 0.0684], ["N", 0.8333, 0.6667, 0.0684], ["N", 0.8333, 0.1667, 0.0684], ["Ga", 0.0, 0.5, 0.1097], ["Ga", 0.1667, 0.8333, 0.1097], ["Ga", 0.0, 0.0, 0.1097], ["Ga", 0.1667, 0.3333, 0.1097], ["Ga", 0.3333, 0.6667, 0.1097], ["Ga", 0.3333, 0.1667, 0.1097], ["Ga", 0.5, 0.5, 0.1097], ["Ga", 0.6667, 0.8333, 0.1097], ["Ga", 0.5, 0.0, 0.1097], ["Ga", 0.6667, 0.3333, 0.1097], ["Ga", 0.8333, 0.6667, 0.1097], ["Ga", 0.8333, 0.1667, 0.1097], ["N", 0.1667, 0.6667, 0.1233], ["N", 0.3333, 1.0, 0.1233], ["N", 0.1667, 0.1667, 0.1233], ["N", 0.3333, 0.5, 0.1233], ["N", 0.5, 0.8333, 0.1233], ["N", 0.5, 0.3333, 0.1233], ["N", 0.6667, 0.6667, 0.1233], ["N", 0.8333, 1.0, 0.1233], ["N", 0.6667, 0.1667, 0.1233], ["N", 0.8333, 0.5, 0.1233], ["N", 0.0, 0.8333, 0.1233], ["N", 1.0, 0.3333, 0.1233], ["Ga", 0.1667, 0.6667, 0.1646], ["Ga", 0.3333, 1.0, 0.1646], ["Ga", 0.1667, 0.1667, 0.1646], ["Ga", 0.3333, 0.5, 0.1646], ["Ga", 0.5, 0.8333, 0.1646], ["Ga", 0.5, 0.3333, 0.1646], ["Ga", 0.6667, 0.6667, 0.1646], ["Ga", 0.8333, 1.0, 0.1646], ["Ga", 0.6667, 0.1667, 0.1646], ["Ga", 0.8333, 0.5, 0.1646], ["Ga", 0.0, 0.8333, 0.1646], ["Ga", 1.0, 0.3333, 0.1646], ["N", 0.0, 0.5, 0.1781], ["N", 0.1667, 0.8333, 0.1781], ["N", 0.0, 0.0, 0.1781], ["N", 0.1667, 0.3333, 0.1781], ["N", 0.3333, 0.6667, 0.1781], ["N", 0.3333, 0.1667, 0.1781], ["N", 0.5, 0.5, 0.1781], ["N", 0.6667, 0.8333, 0.1781], ["N", 0.5, 0.0, 0.1781], ["N", 0.6667, 0.3333, 0.1781], ["N", 0.8333, 0.6667, 0.1781], ["N", 0.8333, 0.1667, 0.1781], ["Ga", 0.0, 0.5, 0.2195], ["Ga", 0.1667, 0.8333, 0.2195], ["Ga", 0.0, 0.0, 0.2195], ["Ga", 0.1667, 0.3333, 0.2195], ["Ga", 0.3333, 0.6667, 0.2195], ["Ga", 0.3333, 0.1667, 0.2195], ["Ga", 0.5, 0.5, 0.2195], ["Ga", 0.6667, 0.8333, 0.2195], ["Ga", 0.5, 0.0, 0.2195], ["Ga", 0.6667, 0.3333, 0.2195], ["Ga", 0.8333, 0.6667, 0.2195], ["Ga", 0.8333, 0.1667, 0.2195], ["N", 0.1667, 0.6667, 0.233], ["N", 0.3333, 1.0, 0.233], ["N", 0.1667, 0.1667, 0.233], ["N", 0.3333, 0.5, 0.233], ["N", 0.5, 0.8333, 0.233], ["N", 0.5, 0.3333, 0.233], ["N", 0.6667, 0.6667, 0.233], ["N", 0.8333, 1.0, 0.233], ["N", 0.6667, 0.1667, 0.233], ["N", 0.8333, 0.5, 0.233], ["N", 0.0, 0.8333, 0.233], ["N", 1.0, 0.3333, 0.233], ["H", 0.3333, 1.0, 0.2545], ["H", 0.1667, 0.1667, 0.2545], ["H", 0.3333, 0.5, 0.2545], ["H", 0.5, 0.8333, 0.2545], ["H", 0.6667, 0.6667, 0.2545], ["H", 0.6667, 0.1667, 0.2545], ["H", 0.8333, 0.5, 0.2545], ["H", 0.0, 0.8333, 0.2545], ["H", 1.0, 0.3333, 0.2545], ["O", 0.702, 0.3613, 0.7201], ["O", 0.3642, 0.8432, 0.739], ["Hf", 0.5905, 0.7163, 0.6739], ["O", 0.7762, 0.1277, 0.7442], ["Si", 0.0771, 0.0137, 0.8463], ["Hf", 0.9856, 0.3291, 0.9329], ["O", 0.6093, 0.2693, 0.9639], ["O", 0.813, 0.3642, 0.7784], ["O", 0.222, 0.6837, 0.781], ["O", 0.7647, 0.7627, 0.7006], ["Si", 0.1471, 0.1738, 0.7134], ["Si", 0.0366, 0.7596, 0.8814], ["O", 0.4094, 0.9807, 0.6912], ["Si", 0.9334, 0.1695, 0.8723], ["Si", 0.0208, 0.3655, 0.6499], ["O", 0.7087, 0.6601, 0.9183], ["Si", 0.1562, 0.5457, 0.8012], ["O", 0.0501, 0.9679, 0.9591], ["O", 0.0392, 0.1117, 0.8646], ["Si", 0.6162, 0.6838, 0.9417], ["O", 0.8321, 0.8062, 0.774], ["O", 0.2826, 0.6635, 0.6322], ["Si", 0.8366, 0.5075, 0.6431], ["O", 0.2207, 0.1082, 0.8291], ["O", 0.8077, 0.1959, 0.9602], ["Si", 0.7966, 0.6511, 0.7655], ["O", 0.231, 0.1055, 0.7285], ["O", 0.9899, 0.8669, 0.6738], ["O", 0.1773, 0.8225, 0.9625], ["Si", 0.9243, 0.9508, 0.7908], ["Hf", 0.4051, 0.354, 0.6648], ["O", 0.0986, 0.9107, 0.8668], ["O", 0.0095, 0.5273, 0.8124], ["Si", 0.644, 0.1506, 0.9505], ["O", 0.7843, 0.0565, 0.8581], ["O", 0.1005, 0.6728, 0.8671], ["O", 0.4311, 0.3696, 0.8264], ["Hf", 0.1521, 0.6517, 0.9388], ["O", 0.0062, 0.3305, 0.8612], ["O", 0.2468, 0.5541, 0.8292], ["O", 0.534, 0.9964, 0.8426], ["Hf", 0.4677, 0.2161, 0.9132], ["O", 0.3317, 0.1868, 0.779], ["Si", 0.0027, 0.8407, 0.6408], ["O", 0.9591, 0.9249, 0.8226], ["O", 0.5632, 0.8738, 0.888], ["O", 0.8526, 0.5342, 0.6759], ["O", 0.1852, 0.4273, 0.9117], ["O", 0.3263, 0.5521, 0.7388], ["O", 0.3852, 0.5591, 0.6681], ["O", 0.6497, 0.0957, 0.7926], ["O", 0.4482, 0.1891, 0.8732], ["O", 0.4688, 0.2182, 0.6683], ["O", 0.9465, 0.4501, 0.6313], ["Si", 0.4957, 0.0867, 0.6655], ["Si", 0.7161, 0.0279, 0.7716], ["Hf", 0.582, 0.3557, 0.8526], ["O", 0.1012, 0.3198, 0.6287], ["O", 0.754, 0.3922, 0.8331], ["O", 0.6993, 0.821, 0.9602], ["Si", 0.3961, 0.842, 0.7054], ["O", 0.1907, 0.9052, 0.7637], ["Hf", 0.4596, 0.5909, 0.8355], ["O", 0.8852, 0.6361, 0.7401], ["O", 0.0385, 0.446, 0.7326], ["O", 0.7594, 0.0795, 0.6262], ["O", 0.8855, 0.6687, 0.6298], ["O", 0.6892, 0.4031, 0.6289], ["Si", 0.5169, 0.05, 0.8122], ["O", 0.1432, 0.4226, 0.7804], ["O", 0.2853, 0.6142, 0.9618], ["Si", 0.6247, 0.9319, 0.8564], ["O", 0.0643, 0.0447, 0.773], ["O", 0.2902, 0.0536, 0.9295], ["O", 0.2726, 0.7173, 0.6876], ["O", 0.5384, 0.9979, 0.9634], ["Hf", 0.8367, 0.3269, 0.74], ["O", 0.4644, 0.0291, 0.6334], ["Si", 0.8892, 0.915, 0.6898], ["O", 0.3708, 0.6086, 0.8735], ["Si", 0.7116, 0.5826, 0.8896], ["O", 0.1189, 0.4789, 0.6719], ["O", 0.9959, 0.4935, 0.9621], ["O", 0.6525, 0.1146, 0.6733], ["Si", 0.433, 0.7284, 0.8981], ["O", 0.8024, 0.5793, 0.7948], ["O", 0.4797, 0.6615, 0.9235], ["Hf", 0.744, 0.5463, 0.7085], ["O", 0.8686, 0.6765, 0.8781], ["O", 0.5789, 0.5205, 0.6825], ["O", 0.9132, 0.1734, 0.906], ["O", 0.3341, 0.3096, 0.9744], ["O", 0.1435, 0.2835, 0.7349], ["O", 0.4048, 0.355, 0.9164], ["Si", 0.7732, 0.0931, 0.6597], ["O", 0.642, 0.5872, 0.7487], ["Si", 0.2912, 0.8397, 0.7688], ["Si", 0.166, 0.432, 0.7459], ["O", 0.015, 0.5038, 0.9102], ["O", 0.0752, 0.7963, 0.9163], ["O", 0.9867, 0.0453, 0.7093], ["O", 0.2954, 0.7309, 0.9077], ["O", 0.5931, 0.794, 0.8383], ["O", 0.5279, 0.5485, 0.9619], ["O", 0.9117, 0.2369, 0.6688], ["O", 0.3828, 0.3439, 0.6225], ["O", 0.6075, 0.8685, 0.7629], ["Si", 0.8454, 0.4638, 0.8053], ["O", 0.4893, 0.1817, 0.8183], ["O", 0.6035, 0.558, 0.8623], ["O", 0.665, 0.4186, 0.8933], ["O", 0.8395, 0.0328, 0.791], ["O", 0.1489, 0.8612, 0.6307], ["O", 0.6172, 0.7582, 0.6338], ["Si", 0.3586, 0.2124, 0.8124], ["O", 0.6188, 0.1613, 0.9178], ["O", 0.1147, 0.3102, 0.9602], ["O", 0.7858, 0.9596, 0.6725], ["O", 0.225, 0.2472, 0.6843], ["O", 0.3879, 0.9342, 0.7946], ["O", 0.4713, 0.6017, 0.7942], ["Hf", 0.5124, 0.6664, 0.7565], ["Si", 0.2692, 0.61, 0.6642], ["Si", 0.2064, 0.0586, 0.7611], ["O", 0.9481, 0.9347, 0.626], ["Hf", 0.321, 0.4283, 0.9412], ["O", 0.5247, 0.8091, 0.7017], ["Si", 0.1471, 0.9264, 0.9409], ["Hf", 0.1434, 0.5196, 0.8751]]}, "structure_after_r2scan": {"lattice_angstrom": [[9.567, 5.524, 0.0], [-9.567, 5.524, 0.0], [0.0, 0.0, 47.338]], "sites_fractional": [["Ga", 0.9999, 0.4975, 0.5899], ["Ga", 0.1671, 0.8367, 0.5928], ["Ga", 0.9953, 0.9975, 0.5899], ["Ga", 0.1651, 0.3362, 0.5928], ["Ga", 0.3326, 0.6705, 0.5953], ["Ga", 0.337, 0.1709, 0.5889], ["Ga", 0.4918, 0.4924, 0.594], ["Ga", 0.6648, 0.8316, 0.5973], ["Ga", 0.5013, 0.0094, 0.5964], ["Ga", 0.6706, 0.3399, 0.5929], ["Ga", 0.8357, 0.6693, 0.5897], ["Ga", 0.8283, 0.1604, 0.5909], ["N", 0.1659, 0.6683, 0.5798], ["N", 0.3333, 0.0017, 0.5792], ["N", 0.1673, 0.169, 0.5799], ["N", 0.3312, 0.5041, 0.5798], ["N", 0.5005, 0.8395, 0.5823], ["N", 0.5038, 0.334, 0.5781], ["N", 0.6623, 0.6621, 0.581], ["N", 0.8269, 0.993, 0.5782], ["N", 0.6651, 0.1714, 0.5795], ["N", 0.8368, 0.503, 0.5778], ["N", 0.0014, 0.8333, 0.5769], ["N", 0.9951, 0.3297, 0.5779], ["Ga", 0.1674, 0.6674, 0.5382], ["Ga", 0.3339, 0.9994, 0.5379], ["Ga", 0.1664, 0.1673, 0.5377], ["Ga", 0.3332, 0.5015, 0.5385], ["Ga", 0.5007, 0.8349, 0.5399], ["Ga", 0.5017, 0.3344, 0.5373], ["Ga", 0.6654, 0.6667, 0.5388], ["Ga", 0.8311, 0.998, 0.5377], ["Ga", 0.6654, 0.167, 0.5384], ["Ga", 0.8336, 0.5001, 0.5371], ["Ga", 0.0007, 0.8331, 0.5368], ["Ga", 0.9989, 0.3324, 0.5372], ["N", 0.0, 0.5, 0.5243], ["N", 0.1667, 0.8333, 0.5243], ["N", 0.0, 0.0, 0.5243], ["N", 0.1667, 0.3333, 0.5243], ["N", 0.3333, 0.6667, 0.5243], ["N", 0.3333, 0.1667, 0.5243], ["N", 0.5, 0.5, 0.5243], ["N", 0.6667, 0.8333, 0.5243], ["N", 0.5, 0.0, 0.5243], ["N", 0.6667, 0.3333, 0.5243], ["N", 0.8333, 0.6667, 0.5243], ["N", 0.8333, 0.1667, 0.5243], ["Ga", 0.0, 0.5, 0.483], ["Ga", 0.1667, 0.8333, 0.483], ["Ga", 0.0, 0.0, 0.483], ["Ga", 0.1667, 0.3333, 0.483], ["Ga", 0.3333, 0.6667, 0.483], ["Ga", 0.3333, 0.1667, 0.483], ["Ga", 0.5, 0.5, 0.483], ["Ga", 0.6667, 0.8333, 0.483], ["Ga", 0.5, 0.0, 0.483], ["Ga", 0.6667, 0.3333, 0.483], ["Ga", 0.8333, 0.6667, 0.483], ["Ga", 0.8333, 0.1667, 0.483], ["N", 0.1667, 0.6667, 0.4695], ["N", 0.3333, 1.0, 0.4695], ["N", 0.1667, 0.1667, 0.4695], ["N", 0.3333, 0.5, 0.4695], ["N", 0.5, 0.8333, 0.4695], ["N", 0.5, 0.3333, 0.4695], ["N", 0.6667, 0.6667, 0.4695], ["N", 0.8333, 1.0, 0.4695], ["N", 0.6667, 0.1667, 0.4695], ["N", 0.8333, 0.5, 0.4695], ["N", 0.0, 0.8333, 0.4695], ["N", 1.0, 0.3333, 0.4695], ["Ga", 0.1667, 0.6667, 0.4281], ["Ga", 0.3333, 1.0, 0.4281], ["Ga", 0.1667, 0.1667, 0.4281], ["Ga", 0.3333, 0.5, 0.4281], ["Ga", 0.5, 0.8333, 0.4281], ["Ga", 0.5, 0.3333, 0.4281], ["Ga", 0.6667, 0.6667, 0.4281], ["Ga", 0.8333, 1.0, 0.4281], ["Ga", 0.6667, 0.1667, 0.4281], ["Ga", 0.8333, 0.5, 0.4281], ["Ga", 0.0, 0.8333, 0.4281], ["Ga", 1.0, 0.3333, 0.4281], ["N", 0.0, 0.5, 0.4146], ["N", 0.1667, 0.8333, 0.4146], ["N", 0.0, 0.0, 0.4146], ["N", 0.1667, 0.3333, 0.4146], ["N", 0.3333, 0.6667, 0.4146], ["N", 0.3333, 0.1667, 0.4146], ["N", 0.5, 0.5, 0.4146], ["N", 0.6667, 0.8333, 0.4146], ["N", 0.5, 0.0, 0.4146], ["N", 0.6667, 0.3333, 0.4146], ["N", 0.8333, 0.6667, 0.4146], ["N", 0.8333, 0.1667, 0.4146], ["Ga", 0.0, 0.5, 0.3733], ["Ga", 0.1667, 0.8333, 0.3733], ["Ga", 0.0, 0.0, 0.3733], ["Ga", 0.1667, 0.3333, 0.3733], ["Ga", 0.3333, 0.6667, 0.3733], ["Ga", 0.3333, 0.1667, 0.3733], ["Ga", 0.5, 0.5, 0.3733], ["Ga", 0.6667, 0.8333, 0.3733], ["Ga", 0.5, 0.0, 0.3733], ["Ga", 0.6667, 0.3333, 0.3733], ["Ga", 0.8333, 0.6667, 0.3733], ["Ga", 0.8333, 0.1667, 0.3733], ["N", 0.1667, 0.6667, 0.3597], ["N", 0.3333, 1.0, 0.3597], ["N", 0.1667, 0.1667, 0.3597], ["N", 0.3333, 0.5, 0.3597], ["N", 0.5, 0.8333, 0.3597], ["N", 0.5, 0.3333, 0.3597], ["N", 0.6667, 0.6667, 0.3597], ["N", 0.8333, 1.0, 0.3597], ["N", 0.6667, 0.1667, 0.3597], ["N", 0.8333, 0.5, 0.3597], ["N", 0.0, 0.8333, 0.3597], ["N", 1.0, 0.3333, 0.3597], ["H", 0.3333, 1.0, 0.3382], ["H", 0.1667, 0.1667, 0.3382], ["H", 0.3333, 0.5, 0.3382], ["H", 0.5, 0.8333, 0.3382], ["H", 0.6667, 0.6667, 0.3382], ["H", 0.6667, 0.1667, 0.3382], ["H", 0.8333, 0.5, 0.3382], ["H", 0.0, 0.8333, 0.3382], ["H", 1.0, 0.3333, 0.3382], ["Ga", 0.0037, 0.4988, 0.0004], ["Ga", 0.1719, 0.8361, 0.0019], ["Ga", 0.006, 0.9959, 0.9962], ["Ga", 0.1686, 0.3259, 0.9983], ["Ga", 0.3312, 0.6612, 0.9997], ["Ga", 0.3364, 0.1848, 0.9997], ["Ga", 0.4922, 0.4884, 0.9991], ["Ga", 0.6701, 0.8334, 0.9985], ["Ga", 0.5034, 0.9993, 0.0004], ["Ga", 0.662, 0.3262, 0.0011], ["Ga", 0.8307, 0.663, 0.0071], ["Ga", 0.8351, 0.1705, 0.9994], ["N", 0.1684, 0.6686, 0.0142], ["N", 0.3375, 0.0095, 0.0119], ["N", 0.1594, 0.1581, 0.014], ["N", 0.3311, 0.4973, 0.0138], ["N", 0.5005, 0.8291, 0.0126], ["N", 0.5069, 0.3364, 0.0158], ["N", 0.6647, 0.6646, 0.0139], ["N", 0.8394, 0.0019, 0.0106], ["N", 0.6697, 0.1647, 0.0151], ["N", 0.8329, 0.4958, 0.013], ["N", 0.0003, 0.8304, 0.0134], ["N", 0.002, 0.3324, 0.0135], ["Ga", 0.1674, 0.6665, 0.055], ["Ga", 0.3353, 0.0032, 0.0541], ["Ga", 0.1653, 0.166, 0.0545], ["Ga", 0.3325, 0.4992, 0.0544], ["Ga", 0.4999, 0.8322, 0.0542], ["Ga", 0.5007, 0.3341, 0.0557], ["Ga", 0.664, 0.6661, 0.0552], ["Ga", 0.8351, 0.001, 0.0533], ["Ga", 0.6675, 0.1663, 0.0553], ["Ga", 0.8331, 0.4974, 0.0553], ["Ga", 0.0014, 0.8354, 0.0553], ["Ga", 0.0006, 0.3325, 0.0543], ["N", 0.0, 0.5, 0.0684], ["N", 0.1667, 0.8333, 0.0684], ["N", 0.0, 0.0, 0.0684], ["N", 0.1667, 0.3333, 0.0684], ["N", 0.3333, 0.6667, 0.0684], ["N", 0.3333, 0.1667, 0.0684], ["N", 0.5, 0.5, 0.0684], ["N", 0.6667, 0.8333, 0.0684], ["N", 0.5, 0.0, 0.0684], ["N", 0.6667, 0.3333, 0.0684], ["N", 0.8333, 0.6667, 0.0684], ["N", 0.8333, 0.1667, 0.0684], ["Ga", 0.0, 0.5, 0.1097], ["Ga", 0.1667, 0.8333, 0.1097], ["Ga", 0.0, 0.0, 0.1097], ["Ga", 0.1667, 0.3333, 0.1097], ["Ga", 0.3333, 0.6667, 0.1097], ["Ga", 0.3333, 0.1667, 0.1097], ["Ga", 0.5, 0.5, 0.1097], ["Ga", 0.6667, 0.8333, 0.1097], ["Ga", 0.5, 0.0, 0.1097], ["Ga", 0.6667, 0.3333, 0.1097], ["Ga", 0.8333, 0.6667, 0.1097], ["Ga", 0.8333, 0.1667, 0.1097], ["N", 0.1667, 0.6667, 0.1233], ["N", 0.3333, 1.0, 0.1233], ["N", 0.1667, 0.1667, 0.1233], ["N", 0.3333, 0.5, 0.1233], ["N", 0.5, 0.8333, 0.1233], ["N", 0.5, 0.3333, 0.1233], ["N", 0.6667, 0.6667, 0.1233], ["N", 0.8333, 1.0, 0.1233], ["N", 0.6667, 0.1667, 0.1233], ["N", 0.8333, 0.5, 0.1233], ["N", 0.0, 0.8333, 0.1233], ["N", 1.0, 0.3333, 0.1233], ["Ga", 0.1667, 0.6667, 0.1646], ["Ga", 0.3333, 1.0, 0.1646], ["Ga", 0.1667, 0.1667, 0.1646], ["Ga", 0.3333, 0.5, 0.1646], ["Ga", 0.5, 0.8333, 0.1646], ["Ga", 0.5, 0.3333, 0.1646], ["Ga", 0.6667, 0.6667, 0.1646], ["Ga", 0.8333, 1.0, 0.1646], ["Ga", 0.6667, 0.1667, 0.1646], ["Ga", 0.8333, 0.5, 0.1646], ["Ga", 0.0, 0.8333, 0.1646], ["Ga", 1.0, 0.3333, 0.1646], ["N", 0.0, 0.5, 0.1781], ["N", 0.1667, 0.8333, 0.1781], ["N", 0.0, 0.0, 0.1781], ["N", 0.1667, 0.3333, 0.1781], ["N", 0.3333, 0.6667, 0.1781], ["N", 0.3333, 0.1667, 0.1781], ["N", 0.5, 0.5, 0.1781], ["N", 0.6667, 0.8333, 0.1781], ["N", 0.5, 0.0, 0.1781], ["N", 0.6667, 0.3333, 0.1781], ["N", 0.8333, 0.6667, 0.1781], ["N", 0.8333, 0.1667, 0.1781], ["Ga", 0.0, 0.5, 0.2195], ["Ga", 0.1667, 0.8333, 0.2195], ["Ga", 0.0, 0.0, 0.2195], ["Ga", 0.1667, 0.3333, 0.2195], ["Ga", 0.3333, 0.6667, 0.2195], ["Ga", 0.3333, 0.1667, 0.2195], ["Ga", 0.5, 0.5, 0.2195], ["Ga", 0.6667, 0.8333, 0.2195], ["Ga", 0.5, 0.0, 0.2195], ["Ga", 0.6667, 0.3333, 0.2195], ["Ga", 0.8333, 0.6667, 0.2195], ["Ga", 0.8333, 0.1667, 0.2195], ["N", 0.1667, 0.6667, 0.233], ["N", 0.3333, 1.0, 0.233], ["N", 0.1667, 0.1667, 0.233], ["N", 0.3333, 0.5, 0.233], ["N", 0.5, 0.8333, 0.233], ["N", 0.5, 0.3333, 0.233], ["N", 0.6667, 0.6667, 0.233], ["N", 0.8333, 1.0, 0.233], ["N", 0.6667, 0.1667, 0.233], ["N", 0.8333, 0.5, 0.233], ["N", 0.0, 0.8333, 0.233], ["N", 1.0, 0.3333, 0.233], ["H", 0.3333, 1.0, 0.2545], ["H", 0.1667, 0.1667, 0.2545], ["H", 0.3333, 0.5, 0.2545], ["H", 0.5, 0.8333, 0.2545], ["H", 0.6667, 0.6667, 0.2545], ["H", 0.6667, 0.1667, 0.2545], ["H", 0.8333, 0.5, 0.2545], ["H", 0.0, 0.8333, 0.2545], ["H", 1.0, 0.3333, 0.2545], ["O", 0.7253, 0.3901, 0.721], ["O", 0.3676, 0.8625, 0.7382], ["Hf", 0.6084, 0.7416, 0.6749], ["O", 0.7852, 0.1418, 0.7424], ["Si", 0.0865, 0.0332, 0.8463], ["Hf", 0.9937, 0.3445, 0.9327], ["O", 0.6157, 0.279, 0.9638], ["O", 0.8361, 0.3796, 0.7778], ["O", 0.224, 0.6937, 0.78], ["O", 0.778, 0.7904, 0.7037], ["Si", 0.1678, 0.193, 0.7134], ["Si", 0.0501, 0.7777, 0.8809], ["O", 0.4108, 0.9933, 0.6891], ["Si", 0.945, 0.1879, 0.8721], ["Si", 0.0339, 0.3769, 0.6504], ["O", 0.718, 0.6692, 0.9184], ["Si", 0.1698, 0.5598, 0.8012], ["O", 0.0604, 0.9794, 0.9594], ["O", 0.0519, 0.1297, 0.866], ["Si", 0.6259, 0.6952, 0.9415], ["O", 0.834, 0.8185, 0.7762], ["O", 0.2954, 0.6704, 0.6327], ["Si", 0.8506, 0.5184, 0.6437], ["O", 0.2285, 0.1282, 0.829], ["O", 0.8147, 0.2075, 0.9602], ["Si", 0.8161, 0.6709, 0.7661], ["O", 0.2396, 0.1128, 0.7286], ["O", 0.9925, 0.8725, 0.6743], ["O", 0.1855, 0.8329, 0.9624], ["Si", 0.9293, 0.9686, 0.7911], ["Hf", 0.4316, 0.3831, 0.6669], ["O", 0.1082, 0.9272, 0.8659], ["O", 0.0232, 0.5351, 0.8141], ["Si", 0.6508, 0.161, 0.9502], ["O", 0.798, 0.0759, 0.8572], ["O", 0.1174, 0.6933, 0.867], ["O", 0.4437, 0.3858, 0.8259], ["Hf", 0.1647, 0.6651, 0.9383], ["O", 0.0207, 0.3486, 0.8609], ["O", 0.2648, 0.5732, 0.8288], ["O", 0.5489, 0.0145, 0.8414], ["Hf", 0.4772, 0.2313, 0.9128], ["O", 0.3377, 0.2013, 0.7787], ["Si", 0.0098, 0.8485, 0.6413], ["O", 0.9652, 0.9484, 0.8231], ["O", 0.5757, 0.8944, 0.8875], ["O", 0.874, 0.5515, 0.6762], ["O", 0.1951, 0.4465, 0.9121], ["O", 0.3464, 0.5711, 0.7398], ["O", 0.4053, 0.582, 0.6711], ["O", 0.6521, 0.1125, 0.7899], ["O", 0.4561, 0.2039, 0.873], ["O", 0.4895, 0.2415, 0.669], ["O", 0.9642, 0.4658, 0.6317], ["Si", 0.5051, 0.1047, 0.6649], ["Si", 0.7221, 0.0438, 0.77], ["Hf", 0.592, 0.3682, 0.8519], ["O", 0.1044, 0.3215, 0.6288], ["O", 0.7614, 0.4012, 0.8318], ["O", 0.712, 0.8292, 0.9608], ["Si", 0.4017, 0.8589, 0.7048], ["O", 0.1959, 0.9184, 0.7657], ["Hf", 0.4749, 0.6094, 0.8355], ["O", 0.9118, 0.6719, 0.7404], ["O", 0.0578, 0.4586, 0.7324], ["O", 0.7737, 0.0971, 0.6266], ["O", 0.8911, 0.6769, 0.6298], ["O", 0.7045, 0.4085, 0.6299], ["Si", 0.524, 0.0627, 0.8111], ["O", 0.1605, 0.4374, 0.7808], ["O", 0.2953, 0.6244, 0.9616], ["Si", 0.6385, 0.9508, 0.8557], ["O", 0.0682, 0.057, 0.7725], ["O", 0.3023, 0.0686, 0.9302], ["O", 0.279, 0.7289, 0.6878], ["O", 0.5464, 0.0081, 0.9632], ["Hf", 0.8551, 0.3429, 0.7393], ["O", 0.4732, 0.0564, 0.6319], ["Si", 0.9031, 0.935, 0.6904], ["O", 0.3849, 0.6275, 0.8735], ["Si", 0.7241, 0.5961, 0.8891], ["O", 0.1373, 0.4858, 0.6724], ["O", 0.0063, 0.5067, 0.9619], ["O", 0.6577, 0.1227, 0.6728], ["Si", 0.4474, 0.7484, 0.8979], ["O", 0.8273, 0.5968, 0.7946], ["O", 0.4948, 0.6823, 0.9233], ["Hf", 0.7714, 0.5748, 0.7091], ["O", 0.8817, 0.6909, 0.8781], ["O", 0.6069, 0.5499, 0.6836], ["O", 0.9196, 0.1906, 0.9056], ["O", 0.3418, 0.3182, 0.974], ["O", 0.1694, 0.3015, 0.736], ["O", 0.4146, 0.3707, 0.916], ["Si", 0.7841, 0.1094, 0.66], ["O", 0.6615, 0.5993, 0.7493], ["Si", 0.2964, 0.8516, 0.7687], ["Si", 0.1862, 0.4485, 0.7464], ["O", 0.0264, 0.5207, 0.9097], ["O", 0.0885, 0.8142, 0.9157], ["O", 0.0059, 0.0713, 0.7077], ["O", 0.3098, 0.7499, 0.908], ["O", 0.6085, 0.8117, 0.8385], ["O", 0.5336, 0.5603, 0.9617], ["O", 0.9187, 0.255, 0.6698], ["O", 0.4116, 0.3932, 0.6264], ["O", 0.6144, 0.8839, 0.7616], ["Si", 0.8616, 0.4756, 0.8051], ["O", 0.4937, 0.1922, 0.8179], ["O", 0.6174, 0.5734, 0.8619], ["O", 0.6759, 0.4315, 0.8927], ["O", 0.8445, 0.0507, 0.7901], ["O", 0.1541, 0.8646, 0.6308], ["O", 0.63, 0.7729, 0.6342], ["Si", 0.3671, 0.2284, 0.812], ["O", 0.6269, 0.1742, 0.9175], ["O", 0.1217, 0.3209, 0.9599], ["O", 0.7995, 0.9773, 0.6725], ["O", 0.2485, 0.2694, 0.685], ["O", 0.3945, 0.9391, 0.795], ["O", 0.4923, 0.6222, 0.7944], ["Hf", 0.5344, 0.6825, 0.7567], ["Si", 0.284, 0.6227, 0.6652], ["Si", 0.2115, 0.0705, 0.7615], ["O", 0.9623, 0.9483, 0.6266], ["Hf", 0.3283, 0.4399, 0.9413], ["O", 0.5356, 0.8354, 0.7005], ["Si", 0.1579, 0.9396, 0.9408], ["Hf", 0.157, 0.5381, 0.8746]]}, "definitions": "The barrier for holes is the channel's valence edge less the insulator's, and that for electrons is the insulator's conduction edge less the channel's. By our own rule, the glass's valence edge passes over one filled level for every 20 anions, which in oxides usually puts it 0.2 to 0.7 eV under the highest, and with nitrogen can put it further. Its conduction edge passes over up to as many empty levels that are spread over fewer than ten atoms.", "notes_on_the_results": {"known_limit": "Against 12 measured cases on GaN and SiC, ten of this method's conduction edges were within about 0.8 eV, as often high as low. MgO's was about 3 eV too low, and that of an oxide of Al and Ti 1.5 eV too high. So a change in the barrier for electrons between insulators was no better than predicting none. "}, "run_times": ["r²SCAN and HSE06 on the channel's crystal (4 atoms): 11 s on 16 vCPUs (Intel Xeon).", "melt, quench and vibrations of the glass with PET-MAD, 6 runs (111 atoms): 2,100 to 2,562 s each on 4 vCPUs (AMD EPYC).", "r²SCAN relaxation of the glass in the DFT code, 6 runs (111 atoms): 136 to 384 s each on 16 vCPUs (AMD EPYC, Intel Xeon).", "levels of the glass in the DFT code, once with HSE06 and twice with dielectric-dependent PBE0, 6 runs (111 atoms): 381 to 595 s each on 16 vCPUs (AMD EPYC, Intel Xeon).", "melt and quench of the insulator on the channel with PET-MAD, 10 runs (297 atoms): 703 to 1,660 s each on 16 vCPUs (AMD EPYC, Intel Xeon).", "r²SCAN relaxation of the stack in the DFT code, 10 runs (387 atoms): 395 to 1,138 s each on 16 vCPUs (AMD EPYC, Intel Xeon)."]}